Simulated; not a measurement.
{"series": "Capture at the (0/-1) level of As_Si in silicon, alone and with a neighbouring defect", "what_changes": "the neighbour", "about": "These values are gathered from the members' own records, and the series may have further members that aren't given here. A pair of members is compared in the methods that have both. The methods disagree on it if two put it in opposite orders, each by more than any stated margin, and it's otherwise too close to tell if one is within that margin. Signs are counted likewise. A percentage is null where the mean size is within the margin. Agreement between methods doesn't show that they're right.", "quantities": [{"quantity": "the level above the valence band, in eV", "methods_and_checks": ["DFT, in supercells of 120 to 224 sites, with the screened hybrid HSE06, r²SCAN with 1/ε∞ of exact exchange (DD-r²SCAN), the middle-range hybrid HISS and plain r²SCAN. Each has its own band edges and its own curves, along the line between the two charges' minima. A small v is a vacancy. HSE06's levels passed their lab check, missing 55 measured ones, mostly in Si, Ge and GaN, by 0.13 eV on average (10% of the gap), while HISS's and r²SCAN's failed it. HSE06's differences within a host missed by 0.14 eV, nearly their own mean size, its only three in oxides were about 0.4 eV too shallow, and no gate oxide or silicon nitride was checked."], "members": [{"member": "As_Si–v_Si", "note": "Its own record has further notes.", "DD-r²SCAN": 0.83, "HISS": 1.16, "r²SCAN": 0.59}, {"member": "As_Si–C_Si", "note": "Its own record has further notes.", "DD-r²SCAN": 0.9, "r²SCAN": 0.65}, {"member": "As_Si–C_i", "note": "Its own record has further notes. In As_Si–C_i(0), As has left its site.", "HISS": 1.09, "r²SCAN": 0.57}, {"member": "As_Si–Si_i", "note": "Its own record has further notes. In As_Si–Si_i(0), As has left its site. In As_Si–Si_i(-1), As has left its site.", "DD-r²SCAN": 0.76, "HISS": 1.03, "r²SCAN": 0.52}, {"member": "As_Si–Zn_Si", "note": "Its own record has further notes.", "DD-r²SCAN": 0.32, "HISS": 0.47, "r²SCAN": 0.18}, {"member": "As_Si–Pt_Si", "note": "Its own record has further notes. It's outside the gap in r²SCAN.", "DD-r²SCAN": 0.97, "HISS": 1.18}]}, {"quantity": "the mean of the two charges' relaxation energies, in eV", "methods_and_checks": ["DFT, in supercells of 120 to 224 sites, with the screened hybrid HSE06, r²SCAN with 1/ε∞ of exact exchange (DD-r²SCAN), the middle-range hybrid HISS and plain r²SCAN. Each has its own band edges and its own curves, along the line between the two charges' minima. A small v is a vacancy. These missed their lab check: 20 in HSE06, mostly in GaN, were too large by 0.17 eV on average (53% of their mean), as an offset and not a factor, though changes within a host were good to 28%."], "members": [{"member": "As_Si–v_Si", "note": "Its own record has further notes.", "DD-r²SCAN": 0.29, "HISS": 0.34, "r²SCAN": 0.24}, {"member": "As_Si–C_Si", "note": "Its own record has further notes.", "DD-r²SCAN": 0.13, "HISS": 0.17, "r²SCAN": 0.11}, {"member": "As_Si–C_i", "note": "Its own record has further notes. In As_Si–C_i(0), As has left its site.", "DD-r²SCAN": 0.09, "HISS": 0.12, "r²SCAN": 0.08}, {"member": "As_Si–Si_i", "note": "Its own record has further notes. In As_Si–Si_i(0), As has left its site. In As_Si–Si_i(-1), As has left its site.", "DD-r²SCAN": 0.12}, {"member": "As_Si–Zn_Si", "note": "Its own record has further notes.", "DD-r²SCAN": 0.11, "HISS": 0.18, "r²SCAN": 0.04}, {"member": "As_Si–Pt_Si", "note": "Its own record has further notes.", "DD-r²SCAN": 0.12, "r²SCAN": 0.09}]}, {"quantity": "the classical barrier to capturing an electron, in eV, where the level is in the gap and the curves give one under 2.5", "methods_and_checks": ["DFT, in supercells of 120 to 224 sites, with the screened hybrid HSE06, r²SCAN with 1/ε∞ of exact exchange (DD-r²SCAN), the middle-range hybrid HISS and plain r²SCAN. Each has its own band edges and its own curves, along the line between the two charges' minima. A small v is a vacancy. These missed their lab check: half of 16 in HSE06 were 0.12 to 2.3 eV where the measured activation energy is under 0.09, so a high one doesn't show that the real capture is slow."], "members": [{"member": "As_Si–v_Si", "note": "Its own record has further notes.", "DD-r²SCAN": 0.02, "HISS": 0.0, "r²SCAN": 0.01}, {"member": "As_Si–C_Si", "note": "Its own record has further notes. r²SCAN's rests on an extended curve.", "DD-r²SCAN": 0.03, "HISS": 0.01, "r²SCAN": 0.0}, {"member": "As_Si–C_i", "note": "Its own record has further notes. In As_Si–C_i(0), As has left its site.", "HISS": 0.09, "r²SCAN": 0.05}, {"member": "As_Si–Si_i", "note": "Its own record has further notes. In As_Si–Si_i(0), As has left its site. In As_Si–Si_i(-1), As has left its site. HSE06's is not found, as the level stops moving."}, {"member": "As_Si–Zn_Si", "note": "Its own record has further notes. HSE06's, DD-r²SCAN's, HISS's and r²SCAN's rest on an extended curve."}, {"member": "As_Si–Pt_Si", "note": "Its own record has further notes.", "DD-r²SCAN": 0.01, "HISS": 0.02}]}, {"quantity": "the classical barrier to capturing a hole, in eV, where the level is in the gap and the curves give one under 2.5"}]}